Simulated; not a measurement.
{"formula": "Zr2Ir12Si7", "space_group": "P-3", "property": "optical response and colour of a metal", "method": {"name": "r²SCAN", "program": "dft", "known_error": "In our tests on 21 metals, its reflectance near 633 nm missed the measured one by 4 percentage points in the median, but by 19 to 28 in copper, TiN and AuAl₂, and in an earlier test by 38 in VN."}, "notes": ["The spectrum is that of independent particles, without local fields or spin–orbit coupling. The free electrons' damping isn't calculated, but taken as 0.1 eV. The transitions between bands are smeared by 0.1 eV, and their lifetimes, which would smooth peaks and dips, are left out.", "A reflectance is a flat surface's at normal incidence, and the colour is that of its mirror reflection in daylight. They and ε are means over polarisations. The film is free-standing and has that mean ε, and the sunlight is AM1.5G. The sphere is far smaller than the wavelength, and a value for a range is a mean over photon energy.", "The lowest plasmon is taken as the first energy at which ε₁ rises through zero with an ε₂ under 2, or under 5 if that zero is sharp. The strongest peak of energy loss can lie far higher. Over 8 eV ε₁ often grazes zero, so the plasmon can be many eV wide, and another zero could have counted. Its energy hasn't been tested against measurement."], "values": {"unscreened_plasma_energy_of_free_electrons_eV": 1.26, "least_unscreened_plasma_energy_over_polarisations_eV": 1.06, "polarisation_of_plasmon_and_onset": "along c", "lowest_plasmon_eV": 23.38, "interband_onset_eV": null, "reflectance_percent": {"450 nm": 50, "550 nm": 52, "633 nm": 53, "650 nm": 54}, "permittivity_at_633_nm": {"ε1": 8.4, "ε2": 25}, "interband_ε2": {"0.5 eV": 31, "0.75 eV": 36, "1 eV": 33, "1.25 eV": 29, "1.5 eV": 28, "2 eV": 25, "3 eV": 18, "5 eV": 10}, "colour_CIELAB": {"L*": 78, "a*": -1, "b*": 3, "C*": 3}, "sunlight_absorbed_by_an_opaque_piece_percent": 46, "daylight_through_a_10_nm_film_percent": 18, "width_of_hyperbolic_range_eV": 0.0, "absorption_of_a_small_sphere_in_water_um2_per_um3": {"400 to 700 nm": 11, "700 to 1350 nm": 3.4}, "mean_interband_ε2_from_800_to_2500_nm": 32}, "structure": {"cell": {"a": 9.652, "c": 3.815}, "sites": [["Zr", "2d", "1/3", "2/3", 0.2474], ["Ir", "6g", 0.0689, 0.4476, 0.7484], ["Ir", "6g", 0.1202, 0.2657, 0.245], ["Si", "1a", 0, 0, 0], ["Si", "6g", 0.1155, 0.7082, 0.7475]], "relaxed_in": "r²SCAN", "starting_structure": "a guess, made by putting other elements into another crystal's structure, and relaxing or resizing it with learned potentials"}, "ground_state": {"method": "r²SCAN", "program": "dft", "energy_above_hull_meV_per_atom": 0, "magnetic_order": "none"}, "notes_on_the_results": {"notes": ["The free electrons' plasma energy is 1.26 eV (1.1 across c and 1.6 along c). The plasmon is given for light polarised along c, where the crystal conducts best. That polarisation's ε₁ first rises through zero at 0.20 eV, but with an ε₂ of 60 that is too damped to count as a plasmon. The lowest zero that is sharp, or has little loss, is the plasmon at 23.38 eV.", "Up to 8 eV, the mean ε₂ of the transitions between bands has a local peak of 37 at 0.8 eV. For light polarised along c, the ε₂ of the transitions between bands is already over 1 at 0.3 eV, the lowest energy that is looked at, so no onset is given. A clear window, in which it stays under 1 just above the plasmon, is looked for only where the plasmon lies under 5 eV.", "At 633 nm, depending on the polarisation, it reflects 56% across c and 48% along c, a contrast of 7 points by the unrounded values.", "The absorption of a small sphere of it in water has no strong, clear peak between 0.5 and 5 eV, but rises to 43 μm² per μm³ by 5 eV. The sphere's plasmon needs ε₁ near −3.5 and a small ε₂.", "From 5.19 eV to 6.11 eV, ε₁ is negative for one polarisation and positive for another, and that is the widest of several such stretches. But to count as hyperbolic it has to be larger in size than ε₂ in both, and no such range is 0.05 eV wide. Within that stretch it comes nearest at 5.84 eV, where ε is 1.6 + 9.2i across c and −0.78 + 8.5i along c."]}, "run_times": {"this_property": ["r²SCAN single point with independent-particle optics (21 atoms, 252 k-points, 63-point k-mesh for the optics, 293 bands, k·p interpolation between the k-points): 72 s on 16 vCPUs (Intel Xeon)."]}}